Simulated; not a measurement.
{"material": "amorphous SiO₂/largely crystalline HfO₂ with an oxide layer of 75% Pa and 25% Ga", "family": "dipole layers between amorphous silica and largely crystalline hafnia", "design": {"dopant": "Pa", "codopant": "Ga", "share": 25}, "added_cations_1e14_per_cm2": {"Ga": 1.81, "Pa": 5.44}, "method": "Learned potentials made this structure. NEP89 quenched the two films, and PET-MAD relaxed them, and then, with every mass set to 25 u, melted the middle of the stack at 5000 K, held it at 3200 K for 4.5 ps, cooled it to 1400 K in 9 ps and then to 100 K, and relaxed it. r²SCAN at 500 eV (PAW, Γ point, dipole correction) then relaxed it for up to 12 steps, towards 0.12 eV/Å. Atoms tagged 0 stayed where the potentials put them, and those tagged 2 moved as one body. The undoped stacks' and crystalline oxides' values were calculated beforehand in the DFT code, with the same PAW files. A threshold shift is the vacuum step of a blank, which is the same stack with a layer of HfO₂, less this stack's.", "check_against_measurements": "This method missed its check: for six elements, differences between mean shifts were 0.32 V off, where 0.25 was allowed and predicting no change gives 0.44. That supports a large change's direction, and not its size. The other quantities are unchecked. No measured shift was compared for Ga. No measured shift was compared for Pa.", "limits": "There is no silicon channel, gate metal or fixed charge, and the layer was put at the interface by hand. The potentials have no explicit long-range electrostatics. PET-MAD's energies favour large dipoles more than r²SCAN's do, so it probably exaggerates differences between layers. The slab's free faces can set its gap. The melt's height is fixed by an assumed volume for each oxide, which the added thickness mostly repeats.", "note": "This is one small glass. Its step scatters from glass to glass by 0.6 to 1.2 V, depending on the layer, so only the mean of many is a prediction. A state's shares are as the DFT code divides it among the atoms, and another division would give other shares.", "zero_of_the_shifts": "The blank only adds HfO₂ to HfO₂, which should shift nothing, yet its vacuum step lies 0.26 ± 0.05 V from that of the stack with no layer, for an unknown cause. So the zero of these shifts is unsure by about that much, and those from the blank were mostly more negative than the measured ones. This layer's mean shift is negative from the blank and positive from the stack with no layer, so the calculation doesn't show which way it moves a threshold.", "threshold_shift_of_all_cells_V": {"mean": -0.136, "standard_error": 0.065, "cells": 128, "mean_from_the_stack_with_no_layer": 0.129}, "r2SCAN": {"vacuum_step_hafnia_less_silica_eV": -0.746, "slab_gap_eV": 2.925, "highest_filled_state_shares": {"O": 0.95, "Si": 0.0, "Hf": 0.05, "Pa": 0.0, "Ga": 0.0}, "lowest_empty_state_shares": {"O": 0.14, "Si": 0.0, "Hf": 0.01, "Pa": 0.85, "Ga": 0.0}, "threshold_shift_V": -0.642, "largest_force_left_eV_per_angstrom": 0.098, "dopants": {"Ga": {"effective_coordination_number": 4.02, "oxygen_bond_angstrom": 1.859, "share_of_its_oxygens_on_Si": 0.38, "share_of_its_oxygens_on_Hf": 0.62}, "Pa": {"effective_coordination_number": 5.4, "oxygen_bond_angstrom": 2.171, "share_of_its_oxygens_on_Si": 0.45, "share_of_its_oxygens_on_Hf": 0.41}}, "Si_O_Si_bridges": 38, "oxygens_on_one_Si": 19, "O_O_bonds": 0}, "structure_from_the_learned_potentials": {"cell_angstrom": [10.5, 10.5, 29.0], "elements": "O O O Si O O Si Si O O O O O O Si O O Si Si O O O Si O O Si Si Si Si O O O Si Si O O O O O O O O O Si O Si O O O O O O Si Si Si O Si O Si O Si O O Si O Si Si O O O O O O O Hf O O O Hf O O O Hf O O O O Hf Hf Hf O Hf Hf Hf O Hf Hf O Hf O Hf Hf O O O Hf Hf O O O O O Hf O O O Hf O O O Hf Hf O Hf O Hf Hf O O O O O O O O O Hf O O O O O O O O O O Pa O Ga O O O O O O Pa Pa O O O Ga O O Pa Pa O Pa O O", "tags": "00101011101100111000011000001111010101111000110011001100011111110000110021212221121112122211212111211121221221111212221222212111111222112222121211111111111111111111111111", "positions_angstrom": [[1.993, 1.491, 8.626], [4.124, 2.274, 7.229], [7.24, 8.865, 13.832], [9.264, 4.665, 5.704], [8.745, 8.922, 9.861], [5.684, 2.677, 5.197], [4.512, 9.841, 9.33], [2.579, 10.414, 11.332], [8.932, 3.762, 9.497], [8.797, 4.752, 7.259], [4.463, 1.35, 16.559], [0.686, 5.563, 8.98], [2.145, 7.383, 7.689], [10.11, 0.345, 8.381], [5.2, 4.347, 9.689], [9.734, 0.641, 17.743], [3.751, 3.643, 9.295], [0.971, 0.713, 7.618], [4.201, 2.12, 5.623], [4.209, 0.537, 5.261], [8.827, 8.846, 5.714], [1.292, 9.696, 11.995], [8.706, 10.274, 8.955], [0.707, 1.694, 6.335], [6.186, 9.282, 5.694], [2.077, 8.446, 6.456], [9.853, 7.606, 6.024], [4.667, 9.713, 6.082], [4.273, 5.424, 13.191], [2.944, 9.793, 9.859], [7.26, 2.328, 17.916], [4.984, 5.901, 10.056], [0.854, 7.152, 8.653], [8.282, 1.194, 11.519], [7.365, 2.613, 7.328], [4.39, 6.832, 12.326], [4.688, 10.034, 7.67], [5.148, 0.661, 10.034], [9.191, 6.178, 10.485], [0.567, 7.926, 10.056], [9.203, 8.03, 12.294], [10.065, 7.369, 7.65], [2.804, 2.816, 5.05], [7.881, 3.848, 8.246], [6.444, 4.469, 8.646], [6.35, 9.411, 15.135], [1.689, 9.894, 7.061], [1.978, 3.761, 7.327], [9.737, 1.09, 12.071], [6.557, 8.301, 16.326], [3.549, 8.567, 5.781], [7.71, 10.076, 7.717], [7.704, 7.553, 12.98], [10.077, 4.876, 9.96], [2.926, 2.761, 8.196], [8.186, 3.61, 5.031], [1.425, 3.113, 5.942], [5.131, 8.475, 10.032], [0.517, 1.704, 17.544], [7.702, 9.604, 18.514], [5.294, 7.17, 11.007], [4.79, 9.544, 14.811], [3.164, 4.43, 12.514], [9.544, 7.756, 10.673], [9.304, 6.249, 5.288], [7.235, 2.443, 5.706], [7.643, 9.903, 6.107], [7.726, 0.898, 5.415], [6.805, 7.275, 11.664], [0.494, 4.065, 10.982], [0.268, 4.088, 5.371], [0.856, 7.983, 5.472], [8.262, 4.896, 23.916], [0.901, 9.924, 19.276], [1.718, 3.144, 23.54], [3.528, 1.481, 19.84], [8.26, 1.397, 23.912], [0.247, 10.145, 22.155], [9.633, 8.394, 22.441], [4.074, 2.083, 13.811], [1.692, 0.857, 16.862], [0.245, 3.146, 22.153], [8.193, 6.724, 19.892], [9.773, 5.202, 16.512], [7.1, 6.681, 18.135], [2.97, 10.151, 21.957], [9.544, 6.986, 18.22], [1.719, 10.144, 23.542], [1.719, 6.643, 23.536], [6.97, 6.644, 23.544], [6.954, 4.724, 19.694], [7.798, 2.876, 19.93], [4.385, 8.396, 22.439], [2.905, 10.036, 19.609], [3.013, 8.396, 23.908], [5.978, 8.493, 18.524], [2.8, 3.427, 19.581], [9.422, 0.524, 14.892], [6.966, 3.144, 23.541], [10.164, 2.602, 16.484], [5.336, 1.55, 18.43], [5.64, 5.099, 18.248], [0.57, 1.395, 23.968], [4.506, 6.744, 18.297], [3.013, 4.894, 23.907], [9.633, 1.394, 22.441], [9.265, 10.134, 19.578], [5.822, 8.398, 23.969], [5.495, 3.143, 22.151], [3.784, 8.387, 20.334], [9.286, 1.501, 20.316], [1.63, 4.964, 20.232], [8.272, 1.585, 16.284], [2.972, 6.646, 21.953], [1.411, 7.133, 18.885], [5.497, 6.646, 22.154], [4.38, 1.394, 22.441], [0.572, 4.897, 23.966], [1.51, 4.078, 14.938], [8.221, 10.145, 21.958], [6.968, 10.145, 23.541], [9.631, 4.895, 22.441], [8.263, 8.394, 23.914], [0.39, 5.407, 18.656], [0.572, 8.392, 23.967], [3.066, 6.556, 19.83], [2.488, 5.389, 15.952], [4.504, 3.393, 18.258], [1.426, 1.294, 13.921], [4.868, 10.141, 18.725], [6.443, 5.118, 16.35], [8.22, 6.645, 21.958], [0.247, 6.644, 22.147], [5.821, 4.894, 23.966], [6.581, 7.889, 20.236], [8.049, 3.24, 15.11], [4.384, 4.894, 22.437], [5.819, 1.394, 23.967], [2.966, 3.14, 21.954], [3.012, 1.396, 23.916], [10.031, 3.74, 13.385], [8.217, 3.148, 21.957], [9.431, 8.301, 20.395], [5.499, 10.146, 22.148], [1.024, 2.647, 18.757], [4.215, 4.901, 20.244], [5.714, 3.42, 10.894], [0.954, 8.744, 17.123], [3.917, 5.837, 14.713], [10.05, 3.916, 15.195], [2.829, 9.101, 17.715], [2.46, 1.579, 11.312], [9.478, 4.995, 20.109], [8.094, 0.912, 9.965], [7.857, 6.329, 14.073], [6.306, 1.729, 20.213], [0.046, 10.07, 13.657], [1.371, 3.144, 12.682], [5.679, 4.583, 13.303], [1.641, 9.393, 14.988], [7.032, 1.335, 12.43], [6.811, 4.504, 14.667], [1.406, 6.95, 16.139], [3.863, 10.303, 12.332], [8.34, 6.843, 16.346], [3.26, 0.518, 15.187], [2.324, 4.766, 17.852], [4.839, 1.754, 11.906], [9.618, 8.429, 15.846], [6.911, 0.317, 15.677]]}, "structure_after_r2SCAN": {"cell_angstrom": [10.5, 10.5, 29.0], "elements": "O O O Si O O Si Si O O O O O O Si O O Si Si O O O Si O O Si Si Si Si O O O Si Si O O O O O O O O O Si O Si O O O O O O Si Si Si O Si O Si O Si O O Si O Si Si O O O O O O O Hf O O O Hf O O O Hf O O O O Hf Hf Hf O Hf Hf Hf O Hf Hf O Hf O Hf Hf O O O Hf Hf O O O O O Hf O O O Hf O O O Hf Hf O Hf O Hf Hf O O O O O O O O O Hf O O O O O O O O O O Pa O Ga O O O O O O Pa Pa O O O Ga O O Pa Pa O Pa O O", "tags": "00101011101100111000011000001111010101111000110011001100011111110000110021212221121112122211212111211121221221111212221222212111111222112222121211111111111111111111111111", "positions_angstrom": [[1.993, 1.491, 8.626], [4.124, 2.274, 7.229], [7.183, 9.047, 13.693], [9.264, 4.665, 5.704], [8.756, 8.897, 9.818], [5.684, 2.677, 5.197], [4.527, 9.902, 9.306], [2.633, 10.462, 11.342], [8.929, 3.785, 9.505], [8.797, 4.752, 7.259], [4.657, 1.738, 16.448], [0.686, 5.567, 8.984], [2.145, 7.383, 7.689], [10.11, 0.345, 8.381], [5.191, 4.399, 9.688], [9.842, 1.02, 17.667], [3.753, 3.693, 9.261], [0.971, 0.713, 7.618], [4.201, 2.12, 5.623], [4.209, 0.537, 5.261], [8.827, 8.846, 5.714], [1.389, 9.743, 12.074], [8.714, 10.261, 8.941], [0.707, 1.694, 6.335], [6.186, 9.282, 5.694], [2.077, 8.446, 6.456], [9.853, 7.606, 6.024], [4.667, 9.713, 6.082], [4.29, 5.721, 13.16], [2.974, 9.82, 9.869], [7.37, 2.729, 17.804], [4.999, 5.961, 10.046], [0.854, 7.152, 8.653], [8.338, 1.224, 11.48], [7.365, 2.613, 7.328], [4.408, 7.09, 12.25], [4.688, 10.034, 7.67], [5.16, 0.748, 9.96], [9.272, 6.182, 10.573], [0.598, 7.955, 10.047], [9.224, 8.16, 12.261], [10.065, 7.369, 7.65], [2.804, 2.816, 5.05], [7.881, 3.848, 8.246], [6.45, 4.475, 8.66], [6.378, 9.736, 14.991], [1.689, 9.894, 7.061], [1.978, 3.761, 7.327], [9.776, 1.04, 12.031], [6.613, 8.692, 16.226], [3.549, 8.567, 5.781], [7.71, 10.076, 7.717], [7.713, 7.726, 12.894], [10.108, 4.864, 9.988], [2.926, 2.761, 8.196], [8.186, 3.61, 5.031], [1.425, 3.113, 5.942], [5.208, 8.546, 9.935], [0.562, 2.162, 17.492], [7.674, 10.184, 18.378], [5.338, 7.273, 10.93], [4.801, 9.929, 14.776], [3.112, 4.782, 12.53], [9.582, 7.782, 10.671], [9.304, 6.249, 5.288], [7.235, 2.443, 5.706], [7.643, 9.903, 6.107], [7.726, 0.898, 5.415], [6.853, 7.358, 11.581], [0.559, 3.998, 10.94], [0.268, 4.088, 5.371], [0.856, 7.983, 5.472], [8.283, 5.366, 23.792], [0.942, 10.313, 19.192], [1.738, 3.614, 23.416], [3.573, 1.942, 19.78], [8.28, 1.867, 23.788], [0.267, 10.615, 22.031], [9.653, 8.864, 22.318], [3.955, 2.313, 13.67], [1.887, 1.462, 16.92], [0.265, 3.616, 22.029], [8.222, 7.178, 19.772], [9.794, 5.523, 16.433], [7.155, 7.122, 18.01], [2.99, 10.622, 21.833], [9.606, 7.409, 18.058], [1.739, 10.615, 23.419], [1.739, 7.113, 23.412], [6.99, 7.114, 23.42], [6.986, 5.202, 19.594], [7.889, 3.382, 19.8], [4.405, 8.866, 22.315], [2.948, 10.508, 19.515], [3.033, 8.866, 23.785], [6.003, 8.954, 18.376], [2.862, 3.872, 19.498], [9.532, 0.831, 14.858], [6.986, 3.614, 23.417], [10.187, 2.938, 16.367], [5.447, 1.996, 18.364], [5.673, 5.543, 18.153], [0.59, 1.865, 23.845], [4.561, 7.202, 18.193], [3.033, 5.364, 23.783], [9.653, 1.865, 22.317], [9.237, 10.611, 19.499], [5.842, 8.868, 23.845], [5.515, 3.613, 22.027], [3.81, 8.844, 20.212], [9.346, 1.978, 20.196], [1.668, 5.411, 20.121], [8.32, 1.893, 16.168], [2.992, 7.116, 21.829], [1.436, 7.538, 18.784], [5.518, 7.116, 22.03], [4.4, 1.864, 22.317], [0.592, 5.367, 23.842], [1.555, 4.393, 14.893], [8.241, 10.615, 21.834], [6.988, 10.615, 23.417], [9.651, 5.365, 22.318], [8.283, 8.865, 23.79], [0.426, 5.761, 18.545], [0.592, 8.862, 23.843], [3.11, 7.006, 19.717], [2.51, 5.746, 15.865], [4.577, 3.813, 18.172], [1.454, 1.468, 13.884], [4.902, 10.601, 18.64], [6.536, 5.492, 16.273], [8.24, 7.115, 21.834], [0.268, 7.114, 22.023], [5.841, 5.364, 23.842], [6.628, 8.363, 20.082], [8.082, 3.547, 14.998], [4.404, 5.364, 22.313], [5.839, 1.864, 23.843], [2.986, 3.61, 21.83], [3.032, 1.866, 23.793], [10.169, 3.9, 13.325], [8.237, 3.618, 21.833], [9.435, 8.765, 20.25], [5.519, 10.616, 22.024], [0.964, 3.23, 18.658], [4.256, 5.36, 20.121], [5.657, 3.499, 10.936], [0.976, 9.052, 17.182], [3.977, 6.201, 14.676], [10.062, 4.244, 15.099], [2.863, 9.56, 17.605], [2.549, 1.63, 11.305], [9.497, 5.407, 19.968], [8.116, 0.91, 9.942], [7.891, 6.528, 14.003], [6.395, 2.239, 20.115], [0.11, 10.208, 13.72], [1.532, 3.315, 12.702], [5.672, 4.866, 13.26], [1.668, 9.78, 15.161], [7.08, 1.436, 12.361], [6.854, 4.836, 14.585], [1.413, 7.288, 16.125], [3.997, 10.358, 12.248], [8.375, 7.194, 16.24], [3.298, 0.893, 15.266], [2.43, 5.21, 17.774], [4.9, 1.762, 11.854], [9.65, 8.703, 15.598], [7.018, 0.645, 15.407]]}, "run_times": ["melt and quench of 2 cells with the learned potential PET-MAD, 64 runs (170 atoms): 2,707 to 6,638 s each on 4 vCPUs (AMD EPYC, Intel Xeon).", "r²SCAN relaxation, 128 runs (170 atoms): 291 to 1,567 s each on 16 vCPUs (AMD EPYC, Intel Xeon).", "HSE06 single point, 4 runs (170 atoms): 476 to 1,054 s each on 16 vCPUs (AMD EPYC, Intel Xeon)."]}